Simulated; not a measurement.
{"formula": "Zr4AlGe", "space_group": "P4/mcc", "property": "plasma frequency and Fermi velocity", "method": {"name": "r²SCAN", "program": "The DFT code and BoltzTraP2 26.3.1", "known_error": "In our tests on 28 metals, its plasma frequencies missed the measured ones by 13% in the median and were mostly too high, most of all in the magnets Fe and FeSn, at 1.7 and 2.6 times the measured."}, "notes": ["BoltzTraP2 interpolated the bands from 1375 irreducible k-points. The sums over the Fermi surface are at 300 K, without spin–orbit coupling. The plasma frequency is Drude's, unscreened. All electrons are taken to have one mean free path λ, which isn't calculated. Correlations that make electrons heavier are left out."], "values": {"plasma_frequency_eV": 3.45, "rms_fermi_velocity_1e5_m_per_s": 3.59, "resistivity_times_mean_free_path_1e-16_ohm_m2": 15.8, "lowest_plasma_frequency_eV": 3.11, "highest_plasma_frequency_eV": 4.06, "resistivity_times_mean_free_path_along_best_axis_1e-16_ohm_m2": 12.6, "resistivity_times_mean_free_path_along_worst_axis_1e-16_ohm_m2": 18.1}, "structure": {"cell": {"a": 6.727, "c": 5.439}, "sites": [["Zr", "8m", 0.1565, 0.3492, 0], ["Al", "2a", 0, 0, 0.25], ["Ge", "2c", 0.5, 0.5, 0.25]], "relaxed_in": "r²SCAN", "starting_structure": "a calculated one from the Alexandria database"}, "ground_state": {"method": "r²SCAN", "program": "dft", "energy_above_hull_meV_per_atom": 21, "magnetic_order": "none"}, "notes_on_the_results": {"notes": ["The plasma frequency is 3.11 eV in the ab plane and 4.06 along c, with a root mean square of 3.45. On their own k-mesh, these sums have 0.73 states per eV and atom at the Fermi level.", "The resistivity times λ is 18.1 × 10⁻¹⁶ Ω m² in the ab plane and 12.6 along c, with a harmonic mean of 15.8."]}, "run_times": {"this_property": ["r²SCAN single point with band energies (12 atoms, 160 k-points, bands at 42 k-points): 19 s on 4 vCPUs (AMD EPYC).", "r²SCAN single point with band energies, 8 runs (12 atoms, 160 k-points): from 10 s (bands at 216 k-points) to 47 s (bands at 1,375 k-points) on 16 vCPUs (AMD EPYC), summing to 2.7 min.", "BoltzTraP2, band interpolation and Boltzmann transport, 5 runs (12 atoms): from 3 s (10 bands, 42 irreducible k-points) to 18 s (10 bands, 1,375 irreducible k-points) on 4 vCPUs (AMD EPYC), summing to 34 s.", "Together these used 47 vCPU-minutes."]}}